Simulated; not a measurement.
{"formula": "WMoTe4", "space_group": "Cmm2", "property": "refractive index and optical absorption", "method": {"name": "r²SCAN+rVV10 by independent particles, moved to HSE06's gap, without excitons, local fields, phonons or spin–orbit coupling", "program": "dft", "known_error": "In our tests on 54 crystals with direct gaps over 1.2 eV, it missed the refractive index measured below the gap by 3% on average, while Abbe numbers were about a quarter too high, and absorption near the edge was often only half the measured."}, "notes": ["Local fields would lower the index and the absorption most for light polarised perpendicular to its layers. In our tests on four layered semiconductors, that index less the one within the layers was 0.2 to 0.6 too high, so a large birefringence may be half the real one, and a small one many times too small or of the wrong sign. If p, d or f levels of W and Te form a band edge, spin–orbit coupling mixes them, which can shrink the spread between polarisations.", "The onsets share the error of HSE06's gap. In our tests on 150 semiconductors to which it gave 1 to 4 eV, HSE06 missed the measured gap by 0.3 eV on average, and was up to about 1 eV too narrow in ionic ones.", "Coordinates of k are in the reciprocal axes of the conventional cell.", "The remaining notes are on the crystal's structure and ground state.", "Without spin–orbit coupling, a narrow gap in r²SCAN+rVV10 of a compound of Sb, Te, Hg or Tl can be too wide as well as too narrow.", "With spin–orbit coupling a gap in r²SCAN+rVV10 is usually too narrow, so it needn't be nearer the real one than the gap without."], "caution": "Some of these results are doubtful; see the notes after them.", "structure": {"cell": {"a": 3.553, "b": 14.522, "c": 6.121}, "sites": [["W", "2a", 0, 0, 0], ["Mo", "2b", 0, 0.5, 0.4983], ["Te", "4e", 0, 0.1238, 0.3332], ["Te", "4e", 0, 0.3766, 0.8327]], "relaxed_in": "r²SCAN+rVV10", "starting_structure": "a calculated one from the Open Quantum Materials Database"}, "values": {"refractive_index_at_long_wavelengths": 3.76, "electronic_permittivity": 14.1, "refractive_index_at_589_nm": 4.54, "refractive_index_at_589_nm_by_polarisation": {"along a": 4.95, "along b": 3.85, "along c": 4.82}, "birefringence_at_long_wavelengths": 0.831, "birefringence_at_589_nm": 1.093, "abbe_number": null, "onset_of_direct_absorption_at_1_per_μm_eV": 1.45, "onset_above_band_gap_eV": 0.08, "onset_of_direct_absorption_at_10_per_μm_eV": 1.52, "direct_absorption_at_589_nm_per_μm": 24, "efficiency_of_an_ideal_solar_cell_0.5_μm_thick_by_direct_absorption_percent": 30.5}, "ground_state": {"method": "r²SCAN+rVV10", "program": "dft", "energy_above_hull_meV_per_atom": 25, "magnetic_order": "none"}, "notes_on_the_results": {"notes": ["Every transition is moved up by 0.31 eV, which makes the least direct gap 1.45 eV, as in HSE06. The band gap in HSE06 is 1.37 eV, and without phonons nothing is absorbed between the two.", "The transition across r²SCAN+rVV10's least direct gap, at a point near k = (0.33, 1, 0), is allowed: its Kane energy 2|p|²/m is 1.75 eV, as a mean over polarisations (2.3 along a, 0.00 along b and 3.0 along c).", "Some polarisation reaches 1 per μm at 1.45 eV, and at 2.00 eV all of them do, a spread of 0.55 eV. By axis, it is first reached at 1.45 eV along a, 2.00 eV along b and 1.45 eV along c.", "Up to 8 eV, the mean ε₂, smoothed by 0.1 eV, has peaks of 13 at 2.4 eV, 15 at 3.3 eV and 17 at 4.6 eV.", "Light of 589 nm lies above the direct gap, so the index there is the real part of a complex one, which we haven't tested and which can change fast with the wavelength. The mean index doesn't rise from 656 nm to 486, where it is 4.53 and 3.88, so it has no Abbe number.", "Sunlight (AM1.5G) offers 34.0 mA/cm² above the band gap of 1.37 eV, of which a film 500 nm thick on a mirror, with no reflection at its front, absorbs 30.9 by direct transitions. With only the radiative loss of a perfect absorber with that gap, a film's efficiency would be 30.5%.", "Spin–orbit coupling, which is left out, narrows the least direct gap by 0.29 eV, and may move the onsets by as much. A solar cell's efficiency could be far from this one.", "The remaining notes are on the crystal's structure and ground state.", "Another structure of this formula, one from Alexandria in space group Cm, lies 16 meV per atom below the crystal."]}, "run_times": {"this_property": ["HSE06 single point with band energies (6 atoms, 135 k-points, bands at 11 k-points): 34 s on 16 vCPUs (AMD EPYC).", "r²SCAN+rVV10 single point with independent-particle optics (6 atoms, 135 k-points, 86 bands, k·p interpolation between the k-points): 46 s on 4 vCPUs (AMD EPYC).", "r²SCAN+rVV10 single point with independent-particle optics (6 atoms, 135 k-points, 1 k-point for the optics, 20 empty bands): 26 s on 4 vCPUs (AMD EPYC).", "Together these used 14 vCPU-minutes."]}}